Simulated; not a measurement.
{"formula": "K2NdAcO4", "space_group": "P2/m", "property": "band gap", "method": {"name": "HSE06, without phonons or spin–orbit coupling, but for the values that name the coupling", "program": "our DFT code"}, "notes": ["Real 4f levels can lie within the gap, and absorb light below it.", "Coordinates of k are in the reciprocal axes of the conventional cell.", "The remaining notes are on the crystal's structure and ground state.", "Nd is calculated as trivalent, with its 4f electrons held in the core, so their moment and levels are left out. Its PAW file is pslibrary's, regenerated with an added f projector that was set by agreement with VASP.", "The ground state's values with spin–orbit coupling are our DFT code's without it, plus the changes that VASP finds in r²SCAN, since our DFT code can't add it with our PAW files that hold 4f electrons in the core."], "caution": "The crystal's structure or ground state is in some doubt; see the notes after the results.", "values": {"band_gap_eV": 4.66, "gap_type": "indirect", "valence_top_at": "zone-boundary point k = (0.5, 0.5, −0.5)", "conduction_bottom_at": "Γ", "least_direct_gap_eV": 4.79, "least_direct_gap_at": "zone-boundary point k = (0.5, 0.5, −0.5)", "band_gap_with_spin_orbit_eV": 4.45, "least_direct_gap_with_spin_orbit_eV": 4.56}, "structure": {"cell": {"a": 6.487, "b": 3.734, "c": 6.617, "beta": 109.09}, "sites": [["K", "1a", 0, 0, 0], ["K", "1e", 0.5, 0.5, 0], ["Nd", "1f", 0, 0.5, 0.5], ["Ac", "1g", 0.5, 0, 0.5], ["O", "2m", 0.2223, 0, 0.6942], ["O", "2n", 0.2561, 0.5, 0.3037]], "relaxed_in": "r²SCAN", "starting_structure": "a calculated one from the Alexandria database"}, "ground_state": {"method": "r²SCAN", "program": "our DFT code", "energy_above_hull_meV_per_atom": 11, "band_gap_eV": 3.78, "band_gap_with_spin_orbit_eV": 3.57, "magnetic_order_without_4f_moments": "none"}, "notes_on_the_results": {"notes": ["The gap with spin–orbit coupling is HSE06's, less the 0.21 eV that the coupling takes from the gap in VASP's r²SCAN on this structure. That is only an estimate, and may be too wide, since VASP's band edges weren't searched for. The least direct gap with it is estimated in the same way. The coupling can't be added in our DFT code, since our PAW files with 4f electrons in the core are only scalar-relativistic.", "The remaining notes are on the crystal's structure and ground state.", "The ground state's band edges weren't searched for again with spin–orbit coupling, so its gap with that may be too wide."], "on_the_method": {"known_error": "In our tests on crystals other than halides to which it gave 4 to 6 eV, HSE06 missed 14 measured band gaps by 0.4 eV on average, nearly always too narrow, and 28 edges of absorption by as much, either way."}}, "run_times": {"this_property": ["Our DFT code, HSE06 single point with band energies (8 atoms, 45 k-points, bands at 6 k-points): 59 s on 16 vCPUs (AMD EPYC)."]}}